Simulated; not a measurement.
{"defect": "a regular Si atom, as a place where a carrier may trap itself", "place": "2.6 Å into the amorphous SiO₂ from interface 1, the Si face, (0001), of 4H-SiC under SiO₂", "stack": "SiO₂ on the polar faces of 4H-SiC (model 3)", "series": ["regular sites of one stack as traps, in a stack of SiO₂ on the polar faces of 4H-SiC (model 3)"], "model": "The clean cell has 280 atoms and is 11.1 × 11.1 Å in the plane. It repeats 15 Å of 4H-SiC and 12 Å of amorphous SiO₂, with no vacuum. In the plane the 4H-SiC has r²SCAN's lattice constant (a = 3.078 Å). The film is one small, fully bonded network of about 2.2 g/cm³, which stands in for the glass. Interface 1 has 11 Si–O bonds to the film, with one C adatom on a hollow between three Si (the H3 site). Interface 2 has six C–Si and three C–O bonds to the film. The cell is one of 48 networks that were annealed by switching bonds under a model of springs, with eight H atoms on chosen sorts of site. The learned potential PET-MAD relaxed the lowest, and r²SCAN chose among eight for a low energy, a clean gap, a small field in the channel and a usual density. The cell was aged until 47 anneals and pushes with PET-MAD proposed nothing that r²SCAN put 0.01 eV lower. r²SCAN then relaxed its atoms and its period. A real interface has many local structures, and this is only one.", "method": "Plane-wave PAW DFT in our DFT code, with waves that fade out about a cutoff of 510 eV and end at 561, the one k-point (¼, ¼, ¼) and 0.01 eV of Gaussian smearing. The meta-GGA r²SCAN and the screened hybrid HSE06 each relaxed all the atoms, at a fixed lattice. The learned potential PET-MAD, which knows no charge, relaxed 40 starts near this site and proposed 8 forms. Rough neutral single points, and then the relaxed states' orbitals, suggested which charges could be stable with the Fermi level between about -1.6 and 4.7 eV on HSE06's scale below. No charge past ±4 was tried, nor past ±2 in a cell that differs from the clean one only by an O atom or an added H. r²SCAN relaxed the likeliest forms, and some that were built by rule, with the charge 0 or −1. In each charge that it held, it also relaxed any new form among the lowest two that another learned potential found from those forms and 32 or more distortions. That search had two rounds, whose starts and forms are counted together, repeats included. The second had more and other distortions, and handed up to twice as many forms to r²SCAN. HSE06 relaxed the lowest of them and further starts, with the charge 0, −1 or −2. Each charge's lowest state was then solved again, in every functional, with a free spin and a search for lower electronic states. A charge counts only if it stays at the defect. Its periodic images are removed by this study's own solution of Komsa and Pasquarello's model, with a Gaussian charge and a fitted dipole between layers of calculated permittivity, lined up at the far atoms. As a check, HSE06 relaxed each state again in a cell of twice the area, without that search. A layer's band edges are calculated apart, in the same functional on a k-mesh, and lined up by the potential at its inner atoms. They are the bulk material's, and lack a thin layer's confinement, though a monolayer's are those of the lone sheet. A crystal's have r²SCAN's shift from spin–orbit coupling, which nothing else has, and a glass's lie in the tails of its bands. No energy has vibrations or temperature.", "known_errors": "Against 10 measured levels of dangling bonds at Si and SiC under SiO₂, HSE06 was 0.58 eV off on average (28% of the gap). That failed our check, as it did no better between like cases than predicting no change. On Si its +1/0 levels were on average 0.31 eV too low (28%), and its 0/−1 levels 0.13 eV too high (12%). On SiC those of a C adatom over a second-layer C, which may not be the measured centre, were 2.01 eV too high (62%). On the hollow site, which was tried afterwards, its +1/0 level was 0.43 eV too low (13%), and its 0/−1 level 0.92 eV too high (28%). Against 46 measured levels of main-group defects in bulk crystals, placed in the middle of such stacks' channels, HSE06 gave a value for 43, and was 0.13 eV off on average (7% of the gap). That missed our marks, but beat predicting no change between like cases. Against 24 measured levels of transition metals placed likewise, HSE06 was 0.18 eV off on average (13% of the gap). That passed our check. Against 9 measured levels in insulators, which are less surely assigned, HSE06 gave a value for 7, and was 0.54 eV off on average (8% of the insulator's calculated gap), mostly too low. That missed our marks, but beat predicting no change between like cases. Against 36 measured valence offsets at insulators, HSE06 was 0.73 eV off on average (36% of their size), mostly too low. That missed our marks, but beat predicting no change between like cases. HSE06's isotropic hyperfine couplings were a median of 22% from 9 measured ones. That missed our marks, but beat predicting no change between like cases. This stack's HSE06 barrier for holes from 4H-SiC into amorphous SiO₂, at its (0001) face, is 0.30 eV (11%) under the median of 4 laboratories' measurements, which span 1.1 eV. This stack's HSE06 barrier for electrons from the valence edge of 4H-SiC into amorphous SiO₂, at its (0001) face, is 1.05 eV (18%) under one laboratory's measurement. A 4×4 k-mesh moved r²SCAN's formation energies of seven defects by up to 0.03 eV (about 1%) in a stack on Si that is 12 Å wide, and a Si vacancy's by 0.18 eV (about 5%) in one of 11 Å. The search for forms had one round unless the method says two, and it can miss a lower one, above all in a glass. After one round, a harder search put some charge over 0.1 eV lower in r²SCAN in 18 of 70 random defects, by 0.55 eV on average (19% of those formation energies) and up to 1.3. After two, a third round did so in 8 of 50 others, by 0.47 eV on average (23% of those formation energies) and up to 1.0. A state with fewer than two unpaired electrons had our DFT code's light search for lower electronic states, and its standard one lowered none of 180 such states. In 139 defects, VASP's r²SCAN levels on the same structures differed by 0.02 eV on average (0.8% of the first layer's HSE06 gap).", "notes": ["The clean stack has this site as it stands, so the formation energies are only those of charging or reshaping it.", "The defect may have further levels in its own layer's wider gap, since a charge whose orbital lies in the bands of 4H-SiC can't be kept on it here.", "At a level outside the gap of 4H-SiC, one of the two charges would in time give its carrier to those bands. It stays at the defect here, since this thin cell's gap is wider or its own atoms hold it."], "conventions": "Edges, levels and orbitals count from each functional's own valence edge of 4H-SiC, where that layer comes nearest to the defect. A formation energy has the Fermi level there. Atoms keep their numbers in the clean stack. The near atoms' places count from the defect's centre, with z across the layers. Each is at its periodic image nearest that, so a bond may cross the cell's edge. An IAO charge is an atom's charge in our DFT code's intrinsic atomic orbitals. A distortion includes any shift of whole layers against each other, which so small a cell can exaggerate.", "the_site_in_the_clean_stack_in_HSE06": {"atoms": [{"atom": "Si217", "bonds_angstrom": ["O 1.574", "O 1.603", "O 1.616", "O 1.618"], "bond_angles_degrees": [103.6, 105.7, 105.8, 108.9, 110.5, 121.7], "iao_charge": 1.84}]}, "band_edges_eV": {"HSE06": {"4H-SiC": {"valence": 0.0, "conduction": 3.13}, "amorphous SiO₂": {"valence": -2.6, "conduction": 4.87}}, "HISS": {"4H-SiC": {"valence": 0.0, "conduction": 3.67}, "amorphous SiO₂": {"valence": -2.96, "conduction": 5.58}}, "TASK": {"4H-SiC": {"valence": 0.0, "conduction": 2.96}, "amorphous SiO₂": {"valence": -2.4, "conduction": 6.1}}, "r²SCAN": {"4H-SiC": {"valence": 0.0, "conduction": 2.6}, "amorphous SiO₂": {"valence": -2.16, "conduction": 4.21}}, "G₀W₀ from HSE06, in the bulk crystal, on HSE06's scale, with no like correction to the defect's levels": {"known_error": "G₀W₀'s edges aren't shown to be better than the hybrids'. It has no vertex terms or vibrations, its gap of Si is 1.41 eV, or 26% over the 1.12 measured at room temperature, and a start from r²SCAN made seven crystals' gaps 6 to 15% narrower.", "4H-SiC": {"valence": -0.68, "conduction": 3.01}}}, "lowest held charges as the Fermi level rises through the gap of 4H-SiC": {"HSE06": ["0"], "HISS": ["0"], "TASK": ["0"], "r²SCAN": ["0"]}, "charge_transition_levels": [{"charges": "0/−1", "eV": {"HSE06": 4.85, "HISS": 5.35, "TASK": 4.67}, "against 4H-SiC": {"over the conduction edge": ["HSE06", "HISS", "TASK"]}, "in_HSE06": {"both_charges_can_be_the_lowest": true, "mass_weighted_distortion_angstrom_root_u": 6.5, "from the edges of 4H-SiC, eV": {"over_valence": 4.85, "under_conduction": -1.72}, "from the edges of amorphous SiO₂, eV": {"over_valence": 7.45, "under_conduction": 0.02}, "at the fixed atoms of charge −1": {"vertical_level_eV": 2.23, "relaxation_energy_eV": 2.62}, "eV in a cell of twice the area": 4.88}}], "charge_states": [{"charge": "0", "formation_energy_eV": {"HSE06": 0.0, "HISS": 0.0, "r²SCAN": 0.0}, "in_HSE06": {"net_spin_moment_mu_B": 0, "atoms": [{"atom": "Si217", "bonds_angstrom": {"O231": 1.574, "O269": 1.602, "O259": 1.616, "O264": 1.618}, "bond_angles_degrees": [103.6, 105.7, 105.7, 109.0, 110.5, 121.7], "iao_charge": 1.84, "iao_charge_in_the_clean_stack": 1.84}], "largest_move_of_a_host_atom_angstrom": {"within 5 Å": 0.01, "beyond": 0.02}, "included_correction_for_periodic_images_eV": 0.0, "near_atoms_angstrom": {"Si217": [0.0, 0.0, 0.0], "O231": [-1.27, -0.89, 0.27], "O269": [1.32, -0.88, 0.25], "O259": [-0.04, 1.09, 1.19], "O264": [-0.1, 0.44, -1.55], "Si211": [2.85, -0.72, -0.16], "Si218": [-0.94, 1.46, 2.5], "Si191": [-2.45, -1.87, -0.13], "Si171": [-0.21, 0.24, -3.19], "O227": [-2.44, 0.89, 2.21], "O229": [3.36, 0.76, 0.27], "O253": [0.18, -3.13, -1.56], "O254": [2.99, -0.83, -1.76], "O276": [2.37, 2.38, -1.64], "O271": [-2.75, -1.92, -1.71], "H183": [-3.27, 0.89, -1.74], "O248": [-1.86, -3.33, 0.28]}}, "change of HSE06's formation energy in a cell of twice the area, eV": 0.0}, {"charge": "−1", "formation_energy_eV": {"HSE06": 4.85, "HISS": 5.35}, "in_HSE06": {"net_spin_moment_mu_B": 1, "atoms": [{"atom": "Si217", "bonds_angstrom": {"O231": 1.641, "O269": 1.669, "O259": 1.76, "O264": 1.763}, "bond_angles_degrees": [89.8, 92.5, 92.8, 95.2, 106.8, 170.7], "iao_charge": 1.33, "iao_charge_in_the_clean_stack": 1.84}], "largest_move_of_a_host_atom_angstrom": {"within 5 Å": 0.78, "beyond": 0.21}, "hirshfeld_spins": {"Si217": 0.56, "O259": 0.1, "O264": 0.09}, "hyperfine_couplings_MHz": [{"atom": "Si217", "isotope": "Si-29", "isotropic": -1186.1, "principal_values": [-1285.0, -1138.5, -1134.7]}, {"atom": "O264", "isotope": "O-17", "isotropic": -167.8, "principal_values": [-184.5, -160.2, -158.8]}, {"atom": "O259", "isotope": "O-17", "isotropic": -119.4, "principal_values": [-148.3, -105.8, -104.3]}, {"atom": "Si171", "isotope": "Si-29", "isotropic": -45.2, "principal_values": [-53.3, -41.3, -41.0]}], "localised_orbitals": [{"eV": 3.09, "spin": "up", "filling": 1.0, "share_on_the_near_atoms": 0.94, "largest_shares": {"Si217": 0.52, "O259": 0.13, "O264": 0.1}}], "included_correction_for_periodic_images_eV": 0.16, "near_atoms_angstrom": {"Si217": [0.04, 0.32, 0.1], "O231": [-1.41, -0.43, 0.16], "O269": [1.21, -0.86, 0.25], "O264": [-0.01, 0.27, -1.66], "O259": [0.04, 0.65, 1.83], "Si211": [2.73, -0.74, -0.18], "Si191": [-2.34, -1.66, -0.15], "Si218": [-1.04, 1.36, 2.74], "Si171": [-0.19, 0.22, -3.23], "O229": [3.34, 0.72, 0.24], "O248": [-1.61, -3.06, 0.27], "O253": [0.3, -3.11, -1.62], "O254": [2.95, -0.86, -1.78], "O227": [-2.56, 0.88, 2.37], "O271": [-2.72, -1.88, -1.72], "O276": [2.4, 2.39, -1.66], "H183": [-3.24, 0.9, -1.76]}}, "change of HSE06's formation energy in a cell of twice the area, eV": 0.02}], "charges_tried_and_not_held": {"HSE06": {"−2": "an electron lay in the stack's own empty states, wholly or in part"}, "r²SCAN": {"−1": "an electron lay in the stack's own empty states, wholly or in part"}}, "agreement_of_the_functionals": {"formation_energies_of_one_sign": "1 of 1"}, "run_times": ["r²SCAN relaxation in our DFT code, 5 runs (280 atoms): 40 to 676 s each on 16 vCPUs (AMD EPYC, AMD EPYC 9755, Intel Xeon).", "search of the defect's forms with the learned potential PET-MAD, 2 runs (280 atoms): 272 to 397 s each on 16 vCPUs (AMD EPYC).", "r²SCAN single point with a search for lower states in our DFT code, 2 runs (280 atoms): 90 to 105 s each on 16 vCPUs (AMD EPYC).", "r²SCAN rough single points on the proposed forms in our DFT code (280 atoms): 56 s on 16 vCPUs (AMD EPYC).", "relaxations with a learned potential, and not DFT, 2 runs (280 atoms): 7 to 8 s each on one shared H100.", "HSE06 relaxation in our DFT code, 3 runs (280 atoms): 263 to 2,564 s each on 16 vCPUs (AMD EPYC, Intel Xeon).", "HSE06 single point with a search for lower states in our DFT code (280 atoms): 31 s on one H200.", "HSE06 relaxation in our DFT code, 3 runs (280 to 560 atoms): 28 to 79 s each on one H100.", "HSE06 single point with a search for lower states in our DFT code, 3 runs (280 atoms): 30 to 44 s each on one H100.", "HISS single point with a search for lower states in our DFT code, 2 runs (280 atoms): 44 to 55 s each on one H100.", "HISS single point with a search for lower states in our DFT code (280 atoms): 70 s on one H200.", "TASK single point with a search for lower states in our DFT code, 2 runs (280 atoms): 11 to 16 s each on one H100.", "TASK single point with a search for lower states in our DFT code (280 atoms): 89 s on 16 vCPUs (AMD EPYC).", "HSE06 relaxation in our DFT code (560 atoms): 70 s on one H200."]}